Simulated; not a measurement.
{"formula": "Sc3Mg2", "space_group": "R-3m", "property": "relaxed structure and formation energy", "method": {"name": "r²SCAN", "program": "dft", "known_error": "On alloys and other crystals with few anions or none in our tests, it missed measured formation enthalpies by 0.05 eV per atom and volumes by 1.5% on average. Its competing phases and elements may have used any of our builds. Put on one zero, their energies agreed within 0.13 meV per atom in nine of ten, but about one magnetic run in fifty ended in another state."}, "notes": ["A learned potential took the relaxation's first steps, and DFT finished it. No distortion of lower symmetry was looked for, except any that an order of spins or orbitals brings, so the crystal may be unstable against one.", "The hull is built from a list of measured and predicted phases of these elements, in the same method. Most of those were relaxed by a learned potential and then loosely by DFT, which in a few left the potential's cell as it was.", "In our tests the cohesive energies of 22 transition metals missed by 0.4 eV per atom on average, and a compound carries its elements' errors in proportion.", "The states at the Fermi level are averaged over about 0.1 eV.", "A label such as Sc1 counts that element's sites, in the structure's order.", "The formation energy is relative to hcp Sc (ferromagnetic in r²SCAN, unlike the real metal; the moments lower that metal by about 40 meV per Sc atom) and hcp Mg.", "r²SCAN can give a metal moments that are too large, or that the real one lacks, and can choose the wrong order."], "structure": {"cell": {"a": 3.267, "c": 39.47}, "sites": [["Sc", "3a", 0, 0, 0], ["Sc", "6c", 0, 0, 0.1994], ["Mg", "6c", 0, 0, 0.3998]], "relaxed_in": "r²SCAN", "before_relaxation": {"source": "a calculated one from the Alexandria database", "space_group": "R-3m", "cell": {"a": 3.264, "c": 39.206}, "sites": [["Sc", "3a", 0, 0, 0], ["Sc", "6c", 0, 0, 0.1998], ["Mg", "6c", 0, 0, 0.3996]]}}, "values": {"formation_energy_eV_per_atom": 0.017, "energy_above_hull_meV_per_atom": 51, "cohesive_energy_eV_per_atom": 3.08, "band_gap_eV": 0.0, "states_at_fermi_level_per_eV_per_atom": 0.65, "unenhanced_sommerfeld_coefficient_mJ_per_K2_per_mol_of_atoms": 1.54, "density_g_per_cm3": 2.51, "volume_Å3_per_atom": 24.32, "magnetic_order": "ferrimagnetic", "kind_of_order_is_decided_in_this_method": true, "net_moment_μB_per_formula_unit": 0.86, "dimensions_of_bonding": 3, "is_polar": false, "nearest_neighbours_Å": {"Sc–Sc": 3.2, "Sc–Mg": 3.23}, "neighbours": {"Sc1": "6 Mg at 3.23 Å and 6 Sc at 3.27 Å [cuboctahedron]", "Sc2": "9 Sc (3 at 3.20 and 6 at 3.27 Å) and 3 Mg at 3.26 Å [cuboctahedron]", "Mg": "6 Sc (3 at 3.23 and 3 at 3.26 Å) and 6 Mg at 3.27 Å [cuboctahedron]"}, "lowest_mixture_of_other_formulas": [{"formula": "Sc4Mg3", "space_group": "I4/mmm", "share_of_atoms": 0.933, "formation_energy_eV_per_atom": -0.036, "structure_is_from": "Alexandria"}, {"formula": "Sc", "share_of_atoms": 0.067}], "energy_above_that_mixture_meV_per_atom": 51}, "notes_on_the_results": {"notes": ["Another structure of this formula, one from Alexandria in space group P4/mmm, lies 33 meV per atom below the crystal. That structure has a formation energy of −0.016 eV per atom and 23.8 Å³ per atom, and is listed with 10 atoms in its primitive cell. On its own mesh of k-points, that structure's gap is zero in r²SCAN."]}, "run_times": {"relaxation_and_ground_state": ["The learned potential PET-MAD, first guess at the structure, which DFT may not use (5 atoms): 7 s on 4 vCPUs (AMD EPYC).", "r²SCAN single point (5 atoms, 100 k-points, spin-polarised): 17 s on 4 vCPUs (Intel Xeon).", "r²SCAN relaxation (5 atoms, 361 k-points, spin-polarised, 4 steps): 10 s on 16 vCPUs (Intel Xeon).", "r²SCAN single point, 9 runs: from 10 s (5 atoms, 361 k-points, light settings) to 50 s (10 atoms, 256 k-points, spin-polarised, light settings) on 4 vCPUs (Intel Xeon), summing to 4.5 min.", "r²SCAN single point, 4 runs (10 atoms, spin-polarised, light settings): from 12 s to 18 s (both of those: 256 k-points) on 16 vCPUs (Intel Xeon), summing to 59 s.", "r²SCAN single point with band energies (5 atoms, 675 k-points, bands at 165 k-points, spin-polarised): 12 s on 16 vCPUs (Intel Xeon).", "Together these used 41 vCPU-minutes."]}}